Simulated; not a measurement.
{"property": "how strain changes a hop's barrier", "host": "monoclinic HfO2", "formula": "HfO2", "defect": "an interstitial F", "symbol": "F_i", "method": "Plane-wave PAW DFT, in a supercell of 144 sites with one k-point away from Γ, Gaussian smearing of 0.01 eV and no symmetry, at 0 K and without vibrations, dispersion or spin–orbit coupling. The starts are the lowest form and the highest saddle of the lowest path for long-range travel that a search with elastic bands had found in r²SCAN, without strain and with an older build. r²SCAN relaxed the atoms to 0.005 eV/Å without strain, and to 0.01 at each strain of the series. The saddle, to twice those forces, came from a minimum-mode search that tested its curvature and order once but not its ends, and was mostly followed by relaxations across that mode and our own Newton steps along it. HSE06 and PBEsol each moved the atoms again, without strain. Each method has its own lattice and elastic constants, and its cutoff's middle is 570 eV in r²SCAN, 510 eV in HSE06 and 510 eV in PBEsol. Each relaxed cell was searched for lower electronic states. A strained one starts from the unstrained structure and magnetic order, so another form may come lower under strain. Dipoles come from the stress less the perfect supercell's, averaged over the defect's own symmetry. Charged formation energies have Kumagai and Oba's correction, with r²SCAN's static permittivity and its slope in the strain. Their dipoles take the band edge's own slope, in place of the program's estimated offset. A barrier is a plain difference of energies.", "known_error": "This kind missed its check against measurements. The main methods missed five measured migration volumes, all small, by 93% of their mean size on average. Only one was in a host with a gap, germanium, where r²SCAN has the right sign but over twice the size. No saddle's anisotropy was checked. A migration volume can depend on the supercell's size, mostly in oxides and Ge. In r²SCAN a larger supercell changed 13 of 77 migration volumes by over 10% and 0.5 Å³, with a median of 19% among those. Ten of them were among the 32 in oxides, and two among the five in Ge.", "definitions": "Strain and stress are positive in tension. The conventional cell's a lies along x and its b in the plane of x and y, and tensors are listed as xx, yy, zz, yz, xz and xy. The elastic dipole is minus the formation energy's slope in the strain, with the atoms' chemical potentials fixed. The relaxation volume is that energy's slope in the pressure, where 1 Å³ is 6.24 meV/GPa. It's the crystal's change of volume at a fixed number of sites. An atom's listed neighbours are only its nearest, and may leave out bonds that are over about a tenth longer. A charged defect's values depend on where its electrons go, and have the Fermi level tied to the valence band's top unless they name the conduction band. Where a strain splits either edge, dipoles and slopes take its mean. The barrier is the saddle's energy over the lowest form's, which needn't lie beside it, and leaves out the defect's formation. The migration dipole is the saddle's less the mean over the lowest form's orientations, and a positive migration volume means that pressure raises the barrier. Under biaxial strain the crystal is a film on the named plane with a free face, and under uniaxial stress a bar along the named direction with free sides, both by linear elasticity.", "notes": ["This charge needn't be the stable one at a given Fermi level.", "Without strain, one such path runs only within one plane, or any equivalent one, and the search found none as low that spreads further.", "At a biaxial strain of +2% in r²SCAN, the lowest form may have changed its form, as an atom moved 0.32 Å.", "At a biaxial strain of -2% in r²SCAN, the saddle may have changed its form, as an atom moved 0.56 Å.", "At a biaxial strain of -1% in r²SCAN, the saddle may have changed its form, as an atom moved 0.38 Å."], "host_crystal": {"space_group": "P2_1/c", "a_b_c_Å": {"r²SCAN": [5.113, 5.182, 5.295], "HSE06": [5.127, 5.174, 5.302], "PBEsol": [5.096, 5.177, 5.271]}, "β_in_r²SCAN_degrees": 99.5, "volume_per_atom_Å3": {"r²SCAN": 11.53, "HSE06": 11.56, "PBEsol": 11.43}, "bulk_modulus_GPa": {"r²SCAN": 195, "HSE06": 209, "PBEsol": 185}, "elastic_constants_in_r²SCAN_GPa": {"C11": 346, "C12": 180, "C13": 97, "C15": 48, "C22": 431, "C23": 173, "C25": -9, "C33": 280, "C35": 8, "C44": 96, "C46": -11, "C55": 100, "C66": 142}, "band_gap_eV": {"r²SCAN": 4.59, "HSE06": 5.72, "PBEsol": 3.97}, "gap_under_pressure_meV_per_GPa": {"r²SCAN": 5.4, "HSE06": 0.4, "PBEsol": 9.3}}, "lowest_form": {"charge": -1, "net_spin_μB": 0, "structure_in_r²SCAN": {"point_group_within_0.1_Å": "1", "in_words": "One F lies between the sites, with 2 Hf at 2.15 to 2.28 Å, 5 O at 2.25 to 2.51 Å and 1 Hf at 2.46 Å. One O has 3 Hf at 2.06 to 2.11 Å, 1 F at 2.25 Å and 1 O at 2.46 Å, and lies 0.65 Å from a site of O, which in the perfect crystal has 3 neighbours at a mean 2.08 Å. The host's other largest moves are O by 0.37 Å.", "nearest_atoms_Å": ["O -0.41 0.56 0.89", "F 0.41 -0.56 -0.89", "Hf 0.96 1.57 -0.26", "Hf -1.75 -0.91 0.23", "Hf 0.59 -0.46 2.44", "Hf 1.41 -0.53 -2.79", "O 0.42 1.25 -2.36", "O 2.20 -2.06 -1.44", "O -0.80 -2.62 -0.42", "O -0.65 0.90 3.31", "O 2.65 0.53 -1.20"]}, "Bader_charges_and_volumes_in_r²SCAN": "F -0.80 e and 9.8 Å³; O -1.31 e and 11.4 Å³; the perfect host's Hf +2.73 e and 9.8 Å³; the perfect host's O -1.36 e and 12.4 Å³", "elastic_dipole_eV": {"r²SCAN": [4.4, 2.5, 6.6, -0.5, 1.2, -1.7], "HSE06": [4.1, 3.1, 4.3, -0.7, 1.0, -1.8], "PBEsol": [5.2, 2.1, 7.9, -0.5, 0.7, -1.8]}, "relaxation_volume_Å3": {"r²SCAN": 4.2, "HSE06": 3.0, "PBEsol": 5.4}, "relaxation_volume_with_the_Fermi_level_at_the_conduction_band_Å3": {"r²SCAN": 3.3, "HSE06": 2.9, "PBEsol": 3.9}}, "saddle": {"charge": -1, "net_spin_μB": 0, "structure_in_r²SCAN": {"point_group_within_0.1_Å": "1", "in_words": "One F lies between the sites, with 3 Hf at 2.18 to 2.37 Å and 5 O at 2.21 to 2.43 Å. One O lies between the sites, with 3 Hf at 1.99 to 2.08 Å, 1 F at 2.21 Å and 2 O at 2.32 to 2.38 Å. A site of O, which in the perfect crystal has 4 neighbours at a mean 2.20 Å, is empty, with 2 Hf at 2.11 to 2.16 Å and 2 Hf at 2.35 to 2.37 Å from its middle. The host's other largest moves are O by 0.59 Å and O by 0.53 Å.", "nearest_atoms_Å": ["O 0.73 -0.79 0.08", "F -0.70 0.83 -0.41", "Hf 1.17 -1.22 1.97", "Hf -0.74 -1.42 -1.17", "Hf 1.54 1.00 -0.60", "Hf -1.17 1.63 1.56", "O -2.17 2.59 -0.14", "O 0.60 -2.96 0.86", "O 2.25 0.51 1.37", "O 0.43 2.66 0.60", "O -2.51 -0.42 -1.41", "O 0.44 0.00 -2.40"]}, "Bader_charges_and_volumes_in_r²SCAN": "F -0.81 e and 9.8 Å³; O -1.30 e and 11.0 Å³", "elastic_dipole_eV": {"r²SCAN": [21.5, 11.8, 21.2, 2.2, 2.9, -6.1], "HSE06": [20.0, 11.7, 18.6, 2.3, 3.3, -6.2], "PBEsol": [21.1, 12.3, 20.7, 2.0, 2.2, -5.3]}, "relaxation_volume_Å3": {"r²SCAN": 16.5, "HSE06": 13.6, "PBEsol": 17.1}, "relaxation_volume_with_the_Fermi_level_at_the_conduction_band_Å3": {"r²SCAN": 15.6, "HSE06": 13.5, "PBEsol": 15.6}}, "hop": {"largest_moves_between_its_ends": "F by (-0.4, -3.0, 2.6) Å", "barrier_eV": {"r²SCAN": 1.5, "HSE06": 1.41, "PBEsol": 1.51}, "migration_dipole_eV": {"r²SCAN": [17.1, 9.3, 14.6, 2.2, 1.7, -6.1], "HSE06": [15.8, 8.7, 14.2, 2.3, 2.3, -6.2], "PBEsol": [15.9, 10.2, 12.8, 2.0, 1.5, -5.3]}, "migration_volume_Å3": {"r²SCAN": 12.3, "HSE06": 10.6, "PBEsol": 11.7}, "slopes_of_the_barrier": {"meV_per_%_of_biaxial_strain": {"(0 0 1)": {"r²SCAN": -119, "HSE06": -106, "PBEsol": -138}}, "meV_per_%_of_strain_under_uniaxial_stress": {"[1 0 0]": {"r²SCAN": -113, "HSE06": -96, "PBEsol": -99}}}, "classical_rates_with_an_assumed_prefactor_of_1e13_per_s": {"at_400_°C": {"log10_of_hops_per_s": {"r²SCAN": 1.8, "HSE06": 2.5, "PBEsol": 1.7}, "factor_at_1_GPa_of_pressure": {"r²SCAN": 0.27, "HSE06": 0.32, "PBEsol": 0.28}, "range_of_the_methods_in_decades": 0.8}, "at_1000_°C": {"log10_of_hops_per_s": {"r²SCAN": 7.1, "HSE06": 7.4, "PBEsol": 7.0}, "factor_at_1_GPa_of_pressure": {"r²SCAN": 0.5, "HSE06": 0.55, "PBEsol": 0.51}, "range_of_the_methods_in_decades": 0.4}}}, "agreement_of_the_methods": "Each of the defect's volumes and slopes has 3 methods. Of the 7 that aren't close to zero, they agree on every sign, and their range is a median 21% of the largest size.", "series_in_r²SCAN": {"hydrostatic_pressure": {"volume_change_%": [-1.5, 0.0, 1.5], "pressure_GPa": [2.81, 0.0, -3.03], "lowest_form": {"mean_distance_from_F_to_its_2_nearest_Hf_Å": [2.222, 2.213, 2.195]}, "saddle": {"mean_distance_from_F_to_its_3_nearest_Hf_Å": [2.265, 2.268, 2.277]}, "barrier_eV": [1.732, 1.499, 1.287]}, "biaxial_strain_on_(0 0 1)": {"strain_%": [-2.0, -1.0, 0.0, 1.0, 2.0], "stress_GPa": [-8.93, -4.41, 0.0, 4.25, 8.31], "volume_change_per_unit_strain": 1.05, "lowest_form": {"mean_distance_from_F_to_its_2_nearest_Hf_Å": [2.236, 2.229, 2.213, 2.18, 2.157]}, "saddle": {"mean_distance_from_F_to_its_3_nearest_Hf_Å": [2.192, 2.207, 2.268, 2.306, 2.339]}, "barrier_eV": [1.754, 1.622, 1.499, 1.372, 1.227]}, "uniaxial_stress_along_[1 0 0]": {"strain_%": [-1.0, 0.0, 1.0], "stress_GPa": [-2.36, 0.0, 2.48], "volume_change_per_unit_strain": 0.52, "lowest_form": {"mean_distance_from_F_to_its_2_nearest_Hf_Å": [2.238, 2.213, 2.178]}, "saddle": {"mean_distance_from_F_to_its_3_nearest_Hf_Å": [2.269, 2.268, 2.269]}, "barrier_eV": [1.619, 1.499, 1.396]}}, "run_times": ["r²SCAN relaxation and search for lower states of the perfect supercell, in the DFT code (144 atoms): 178 s on 16 vCPUs (AMD EPYC).", "r²SCAN relaxation and search for lower states, in the DFT code (145 atoms): 131 s on 16 vCPUs (AMD EPYC).", "r²SCAN relaxations and searches for lower states under strain of the perfect supercell, in the DFT code, 3 runs (144 atoms): 237 to 475 s each on 16 vCPUs (AMD EPYC).", "r²SCAN relaxations and searches for lower states under strain, in the DFT code (145 atoms): 1,440 s on 16 vCPUs (AMD EPYC).", "r²SCAN saddle search and search for lower states, in the DFT code (145 atoms): 433 s on 16 vCPUs (AMD EPYC).", "r²SCAN saddle searches and searches for lower states under strain, in the DFT code (145 atoms): 2,331 s on 16 vCPUs (AMD EPYC).", "HSE06 relaxation and search for lower states of the perfect supercell, in the DFT code (144 atoms): 42 s on one H200.", "HSE06 relaxation and search for lower states, in the DFT code (145 atoms): 42 s on one H200.", "HSE06 saddle search and search for lower states, in the DFT code (145 atoms): 45 s on one H200.", "PBEsol relaxation and search for lower states of the perfect supercell, in the DFT code (144 atoms): 105 s on 8 vCPUs (AMD EPYC).", "PBEsol relaxation and search for lower states, in the DFT code (145 atoms): 127 s on 8 vCPUs (AMD EPYC).", "PBEsol saddle search and search for lower states, in the DFT code (145 atoms): 219 s on 8 vCPUs (AMD EPYC)."]}